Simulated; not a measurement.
{"formula": "Tl5SbO5", "space_group": "Cmc2_1", "property": "orbital make-up of the electronic states", "method": {"name": "r²SCAN, with Löwdin's projections of the states", "program": "our DFT code", "known_error": "In our tests on 61 crystals, our DFT code and VASP agreed within 0.05 eV on a centre and 1 point on a share nine times in ten, but another choice of orbitals often changes a share by 10 to 60% of itself, and typically moves a centre by 0.1 eV, or by 0.3 for an early metal's d and 0.7 for a metal's p."}, "notes": ["Our DFT code projects the states on free atoms' orbitals, made orthogonal by Löwdin's method, and our own script averages over energy, so counts and shares are approximate.", "A shell's centre is the mean energy of the middle 80% of its filled states, over all its element's atoms, and its marks are the means around their 10% and 90% points. Its count includes its share of the bonds, so a formally empty shell has one too.", "What a shell has below the lowest energy that is counted, as in the 2s bands of N, O and F, is left out, so its count can be short.", "Energies are from the valence-band top, and states are counted down to −12 eV, or −17 for Tl 6s and Sb 5s. A shell may have gaps between its marks, so its centre is a mean and needn't be a level. Weight in a distant band can pull a mark far out, and the centre too.", "The shares of the highest filled and the lowest empty state are means over any states that are degenerate with them. Those within 0.3 eV can differ, since a flatter band nearby can outweigh that state.", "The rest of the states lies in shells that aren't named, such as most elements' outer s, or in no orbital, as between the atoms.", "These states are calculated without spin–orbit coupling, which would split Sb 5p and Tl 6p.", "The remaining notes are on the crystal's structure and ground state.", "The gap in r²SCAN is typically 20 to 30% too narrow, by our tests."], "values": {"filled_shells": {"Tl 6s": {"electrons_per_atom": 1.6, "centre_eV": -3.75, "lower_mark_eV": -6.0, "upper_mark_eV": -0.5}, "Tl 6p": {"electrons_per_atom": 0.8, "centre_eV": -2.85, "lower_mark_eV": -5.9, "upper_mark_eV": -0.7}, "Sb 5s": {"electrons_per_atom": 0.7, "centre_eV": -8.05, "lower_mark_eV": -8.7, "upper_mark_eV": -6.7}, "Sb 5p": {"electrons_per_atom": 1.1, "centre_eV": -4.66, "lower_mark_eV": -5.7, "upper_mark_eV": -3.4}, "O 2p": {"electrons_per_atom": 5.0, "centre_eV": -2.61, "lower_mark_eV": -5.9, "upper_mark_eV": -0.8}}, "shares_within_0.3_eV_of_the_valence_band_top_percent": {"O 2p": 51, "Tl 6s": 38, "Tl 6p": 10, "the rest": 2}, "shares_within_0.3_eV_of_the_conduction_band_bottom_percent": {"Tl 6p": 74, "O 2p": 10, "Tl 6s": 8, "Sb 5p": 1, "the rest": 7}, "shares_of_the_highest_filled_state_percent": {"O 2p": 52, "Tl 6s": 40, "Tl 6p": 7, "the rest": 1}, "shares_of_the_lowest_empty_state_percent": {"Tl 6p": 75, "O 2p": 12, "Tl 6s": 6, "Sb 5p": 1, "the rest": 6}}, "structure": {"cell": {"a": 10.877, "b": 11.979, "c": 13.761}, "sites": [["Tl", "4a", 0, 0.0231, 0], ["Tl", "4a", 0, 0.2397, 0.8401], ["Tl", "8b", 0.1631, 0.0258, 0.2449], ["Tl", "8b", 0.1623, 0.2621, 0.6062], ["Tl", "8b", 0.1604, 0.4619, 0.9872], ["Tl", "8b", 0.164, 0.3014, 0.3512], ["Sb", "4a", 0, 0.2579, 0.1352], ["Sb", "4a", 0, 0.4919, 0.7193], ["O", "4a", 0, 0.1978, 0.2711], ["O", "4a", 0, 0.3227, 0.0025], ["O", "4a", 0, 0.4368, 0.5835], ["O", "4a", 0, 0.4471, 0.3535], ["O", "8b", 0.1207, 0.3804, 0.18], ["O", "8b", 0.133, 0.3844, 0.752], ["O", "8b", 0.1313, 0.1496, 0.1016]], "relaxed_in": "r²SCAN", "starting_structure": "a measured one from the Crystallography Open Database"}, "ground_state": {"method": "r²SCAN", "program": "our DFT code", "energy_above_hull_meV_per_atom": 0, "magnetic_order": "none"}, "run_times": {"this_property": ["Our DFT code, r²SCAN single point with density of states (44 atoms, 3×3×3 k-mesh, 196-point k-mesh for the density of states): 4.9 min on 16 vCPUs (AMD EPYC)."]}}